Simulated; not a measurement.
{"formula": "C5H5N3OS", "space_group": "P2_1/c", "property": "electric field gradients and quadrupole couplings", "method": {"name": "r²SCAN+rVV10", "program": "dft", "known_error": "In our tests on 74 crystals, 83 quadrupole couplings of various elements lay typically 10% from the measured ones, and within 25% four times in five, though small ones can be far off."}, "notes": ["The gradients are for atoms at rest. Vzz is the tensor's principal value of largest size. A coupling is the size of eQVzz/h, for the isotope's tabulated quadrupole moment Q (Stone, IAEA, INDC(NDS)-0833, 2021). A site's number counts its element's sites in the structure's order.", "Our tests had no ²H, and no ¹⁴N in a molecule. Where water or a CH₃, NH₃ or NH₄ group turns, a measured coupling is an average, and can be far smaller.", "The remaining notes are on the crystal's structure and ground state.", "In a crystal of molecules, the gap in r²SCAN+rVV10 was typically 35 to 45% narrower than by G₀W₀ in our tests."], "caution": "Some of these results are doubtful; see the notes after them.", "values": {"sites": {"C1": {"Vzz_1e21_V_per_m2": -3.69, "asymmetry": 0.09}, "C2": {"Vzz_1e21_V_per_m2": 1.51, "asymmetry": 0.9}, "C3": {"Vzz_1e21_V_per_m2": -1.27, "asymmetry": 0.44}, "C4": {"Vzz_1e21_V_per_m2": -1.67, "asymmetry": 0.48}, "C5": {"Vzz_1e21_V_per_m2": 3.16, "asymmetry": 0.05}, "H1": {"Vzz_1e21_V_per_m2": 2.8, "asymmetry": 0.04, "isotope": "2H", "quadrupole_coupling_size_MHz": 0.193, "highest_NQR_line_MHz": 0.147}, "H2": {"Vzz_1e21_V_per_m2": 2.78, "asymmetry": 0.05, "isotope": "2H", "quadrupole_coupling_size_MHz": 0.192, "highest_NQR_line_MHz": 0.147}, "H3": {"Vzz_1e21_V_per_m2": 2.07, "asymmetry": 0.24, "isotope": "2H", "quadrupole_coupling_size_MHz": 0.143, "highest_NQR_line_MHz": 0.116}, "H4": {"Vzz_1e21_V_per_m2": 2.83, "asymmetry": 0.04, "isotope": "2H", "quadrupole_coupling_size_MHz": 0.196, "highest_NQR_line_MHz": 0.149}, "H5": {"Vzz_1e21_V_per_m2": 2.7, "asymmetry": 0.2, "isotope": "2H", "quadrupole_coupling_size_MHz": 0.187, "highest_NQR_line_MHz": 0.149}, "O": {"Vzz_1e21_V_per_m2": 14.6, "asymmetry": 0.52, "isotope": "17O", "quadrupole_coupling_size_MHz": 9.01, "highest_NQR_line_MHz": 2.58}, "N1": {"Vzz_1e21_V_per_m2": -6.57, "asymmetry": 0.51, "Vzz_axis": "towards a neighbouring C", "isotope": "14N", "quadrupole_coupling_size_MHz": 3.25, "highest_NQR_line_MHz": 2.85}, "N2": {"Vzz_1e21_V_per_m2": 6.28, "asymmetry": 0.92, "Vzz_axis": "at 74° to the line to its nearest atom, an H", "isotope": "14N", "quadrupole_coupling_size_MHz": 3.1, "highest_NQR_line_MHz": 3.04}, "N3": {"Vzz_1e21_V_per_m2": 8.7, "asymmetry": 0.29, "Vzz_axis": "at 55° to its shortest bond (to C)", "isotope": "14N", "quadrupole_coupling_size_MHz": 4.3, "highest_NQR_line_MHz": 3.54}, "S": {"Vzz_1e21_V_per_m2": -26.9, "asymmetry": 0.67, "isotope": "33S", "quadrupole_coupling_size_MHz": 45.1, "highest_NQR_line_MHz": 24.2}}}, "structure": {"cell": {"a": 4.277, "b": 13.37, "c": 11.425, "beta": 94.83}, "sites": [["C", "4e", 0.0415, 0.2108, 0.2968], ["C", "4e", 0.1453, 0.6955, 0.1109], ["C", "4e", 0.2602, 0.7325, 0.5358], ["C", "4e", 0.2678, 0.603, 0.0742], ["C", "4e", 0.3391, 0.5614, 0.6659], ["H", "4e", 0.2089, 0.5944, 0.7342], ["H", "4e", 0.3016, 0.0192, 0.1642], ["H", "4e", 0.3452, 0.0377, 0.5813], ["H", "4e", 0.4112, 0.0768, 0.8191], ["H", "4e", 0.4418, 0.2464, 0.6018], ["O", "4e", 0.2181, 0.5153, 0.1206], ["N", "4e", 0.1951, 0.2233, 0.2193], ["N", "4e", 0.4339, 0.7176, 0.9637], ["N", "4e", 0.4409, 0.6175, 0.9841], ["S", "4e", 0.194, 0.6049, 0.521]], "relaxed_in": "r²SCAN+rVV10", "starting_structure": "a measured one from the Crystallography Open Database"}, "ground_state": {"method": "r²SCAN+rVV10", "program": "dft", "energy_above_hull_meV_per_atom": 269, "magnetic_order": "none"}, "notes_on_the_results": {"notes": ["By Löwdin's projections, N1's p orbital along the axis of Vzz holds 1.47 electrons, and the two across it 1.16 each on average; N2's p orbital along the axis of Vzz holds 1.07 electrons, and the two across it 1.40 each on average; N3's p orbital along the axis of Vzz holds 1.00 electrons, and the two across it 1.43 each on average. These counts move charge from anions to cations, so they compare only between sites with like neighbours, and to about 0.03 electron. In our tests such counts followed large changes of a gradient, but not always those of about 10%.", "Where the asymmetry is near 1, Vzz's sign and axis say little.", "The remaining notes are on the crystal's structure and ground state.", "Its volume ends 7% smaller than in the measured structure from which it began. The calculation leaves out thermal and zero-point expansion."]}, "run_times": {"this_property": ["r²SCAN+rVV10 single point with electric field gradients (60 atoms, 56 k-points): 35 s on 16 vCPUs (Intel Xeon).", "r²SCAN+rVV10 single point (60 atoms, 56 k-points): 21 s on 16 vCPUs (AMD EPYC).", "Together these used 15 vCPU-minutes."]}}